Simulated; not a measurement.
{"formula": "SrFeO3", "space_group": "C222_1", "property": "magnetic ground state among collinear orders", "method": {"name": "r²SCAN+U (U = 2.5 eV on Fe)", "program": "dft", "known_error": "On oxides and halides with a U in our tests, it told rightly whether a magnet has a net moment or is an antiferromagnet in 158 of 184, missed measured ordered moments by 0.3 μB on average, and gave an order to 10 of 11 that really have none. Its competing phases and elements may have used any of our builds. Put on one zero, their energies agreed within 0.13 meV per atom in nine of ten, but about one magnetic run in fifty ended in another state."}, "notes": ["The moments are spins alone, and a site's is that within a sphere whose radius is about 0.4 of its atom's shortest bond.", "A label such as O1 counts that element's sites, in the structure's order.", "In our tests on oxides, the gap in r²SCAN with a U missed measured ones by 0.5 eV on average, and was about as often too wide as too narrow."], "caution": "Some of these results are doubtful; see the notes after them.", "values": {"magnetic_order": "antiferromagnetic", "kind_of_order_is_decided_in_this_method": true, "net_moment_μB_per_formula_unit": 0.0, "site_moments_μB": {"Fe": [3.31, -3.31], "O1": [0.1, -0.1], "O3": [0.1, -0.1], "O4": [0.06, -0.06]}, "list_of_orders": [{"order": "the ground state's order (spins opposed in all of the Fe–Fe pairs at 2.54 Å and none at 3.79 Å)", "energy_meV_per_magnetic_atom": -14.1}, {"order": "parallel spins", "energy_meV_per_magnetic_atom": 0}, {"order": "spins opposed in all of the Fe–Fe pairs at 2.54 Å and 1/3 at 3.79 Å", "energy_meV_per_magnetic_atom": 15.5}, {"order": "spins opposed in none of the Fe–Fe pairs at 2.54 Å and 1/3 at 3.79 Å", "energy_meV_per_magnetic_atom": 43}, {"order": "spins opposed in all of the Fe–Fe pairs at 2.54 Å and all at 3.79 Å", "energy_meV_per_magnetic_atom": 125}]}, "measured": ["Measured on SrFeO3 (Pm-3m): saturation moment per atom 0.7 μB (in a saturating field, 4 K, pulsed-field magnetization along [111])."], "structure": {"cell": {"a": 5.483, "b": 9.486, "c": 9.289}, "sites": [["Sr", "4a", 0.0202, 0, 0], ["Sr", "4b", 0, 0.3346, 0.25], ["Fe", "8c", 0.0145, 0.3344, 0.8877], ["O", "4a", 0.5465, 0, 0], ["O", "4b", 0, 0.8182, 0.25], ["O", "8c", 0.2235, 0.247, 0.4798], ["O", "8c", 0.2315, 0.4134, 0.7222]], "relaxed_in": "r²SCAN+U (U = 2.5 eV on Fe)", "starting_structure": "a guess, made by putting other elements into another crystal's structure, and relaxing or resizing it with learned potentials"}, "ground_state": {"method": "r²SCAN+U", "program": "dft", "energy_above_hull_meV_per_atom": 47}, "notes_on_the_results": {"notes": ["By their coarse meshes of k-points, the list's energies can be several meV off.", "The crystal lies 47 meV per atom above another structure of this formula, one from the Materials Project in space group Pm-3m.", "Spins are opposed in all of the Fe–Fe pairs at 2.56 Å. The spins form (001) layers 2.1 to 2.6 Å apart, two up and two down. The pairs that O bridges at over 140° are Fe–O–Fe at 3.77 Å (169°) and 3.80 Å (169°), all parallel.", "This is the lowest state found from 11 collinear starts. The list's distances and energies, per Fe, are from rougher runs with fewer k-points, on the structure relaxed from parallel spins. With the two compared states relaxed and with the full k-points, this state lies 19.9 meV per Fe below parallel spins. The list leaves out further states, from +70 up.", "The electrons with a U may settle in several states, and this is the lowest that a search found in this cell."]}}